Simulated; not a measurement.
{"formula": "Ba2Au4Sn3Ge", "space_group": "P-4m2", "property": "Mössbauer parameters", "of": {"nucleus": "119Sn"}, "method": {"name": "r²SCAN", "program": "dft", "known_error": "In our tests its isomer shifts missed 27 measured ones by 0.12 mm/s on average, and its splittings were typically a quarter off, and too large for tin(II)."}, "notes": ["The parameters are for atoms at rest. Velocities are for the γ ray of 23.87 keV. The splitting has the sign of eQVzz, for the excited level's tabulated quadrupole moment Q of −132 mb (Stone, IAEA, INDC(NDS)-0833, 2021). A site's number counts its element's sites in the structure's order.", "The isomer shift is against CaSnO₃ or SnO₂, from the density at the nucleus by a straight line that is fitted to the measured shifts of 27 sites. How well it ranks similar crystals hasn't been tested.", "Spin–orbit coupling is left out, which can move the gradients at and beside Au and Sn. In our tests it moved some heavy elements' by next to nothing, and Bi's in Bi₂Se₃ by over half."], "structure": {"cell": {"a": 4.815, "c": 11.021}, "sites": [["Ba", "2g", 0, 0.5, 0.2497], ["Au", "1a", 0, 0, 0], ["Au", "1b", 0.5, 0.5, 0], ["Au", "2g", 0, 0.5, 0.6216], ["Sn", "1c", 0.5, 0.5, 0.5], ["Sn", "2g", 0, 0.5, 0.8725], ["Ge", "1d", 0, 0, 0.5]], "relaxed_in": "r²SCAN", "starting_structure": "a calculated one from the Alexandria database"}, "values": {"sites": {"Sn1": {"isomer_shift_mm_per_s": 2.13, "quadrupole_splitting_mm_per_s": 0.99, "Vzz_1e21_V_per_m2": -11.9, "asymmetry": 0, "Vzz_axis": "along c"}, "Sn2": {"isomer_shift_mm_per_s": 1.97, "quadrupole_splitting_mm_per_s": -0.24, "Vzz_1e21_V_per_m2": 2.93, "asymmetry": 0.09, "Vzz_axis": "along c (towards a neighbouring Au)"}}, "mean_isomer_shift_mm_per_s": 2.02}, "ground_state": {"method": "r²SCAN", "program": "dft", "energy_above_hull_meV_per_atom": 14, "magnetic_order": "none"}, "notes_on_the_results": {"notes": ["At Sn2, a coarser mesh of k-points changes the quadrupole splitting by 0.02 mm/s.", "By Löwdin's projections, Sn1's valence shell holds 1.52 s and 2.76 p electrons, of which the p orbital along the axis of Vzz holds 1.04 electrons, and the two across it 0.86 each on average; Sn2's valence shell holds 1.51 s and 2.97 p electrons, of which the p orbital along the axis of Vzz holds 0.97 electrons, and the two across it 1.00 each on average. These counts move charge from anions to cations, so they compare only between sites with like neighbours, and to about 0.03 electron. In our tests an imbalance of under 0.2 electron followed the gradient poorly. In a few test crystals an s electron was worth about +3.6 mm/s of shift, and a p electron −0.4."]}, "run_times": {"this_property": ["r²SCAN single point with electric field gradients, 2 runs (10 atoms): 15 s (726 k-points) and 26 s (1,568 k-points) on 16 vCPUs (AMD EPYC).", "r²SCAN single point (10 atoms, 384 k-points): 45 s on 4 vCPUs (AMD EPYC).", "Together these used 14 vCPU-minutes."]}}